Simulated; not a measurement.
{"formula": "MgNbMoO6", "space_group": "P4_2nm", "property": "orbital make-up of the electronic states", "method": {"name": "r²SCAN+U (U = 2.7 eV on Mo), with Löwdin's projections of the states", "program": "our DFT code", "known_error": "In our tests on eleven compounds of Cr to Ni, VASP's U, which acts on other orbitals than our DFT code's, gave the d states 1 to 9 points more of the valence edge, in one made the lowest empty state another band's, and moved the d states' centre up by up to 0.4 eV and the anion's p down by up to 0.6 in the five where those were compared, while another choice of orbitals often changes a share by 10 to 60% of itself."}, "notes": ["Our DFT code projects the states on free atoms' orbitals, made orthogonal by Löwdin's method, and our own script averages over energy, so counts and shares are approximate.", "A shell's centre is the mean energy of the middle 80% of its filled states, over all its element's atoms, and its marks are the means around their 10% and 90% points. Its count includes its share of the bonds, so a formally empty shell has one too.", "What a shell has below the lowest energy that is counted, as in the 2s bands of N, O and F, is left out, so its count can be short.", "Energies are from the valence-band top, and states are counted down to −12 eV. A shell may have gaps between its marks, so its centre is a mean and needn't be a level. Weight in a distant band can pull a mark far out, and the centre too.", "The U lowers the filled states of the shell that it acts on and raises the empty ones, so these figures depend on its size.", "The shares of the highest filled and the lowest empty state are means over any states that are degenerate with them. Those within 0.3 eV can differ, since a flatter band nearby can outweigh that state.", "The rest of the states lies in shells that aren't named, such as most elements' outer s, or in no orbital, as between the atoms. Most metals' empty p shells aren't projected on, so their neighbours' counts and shares take in part of that weight.", "The remaining notes are on the crystal's structure and ground state.", "The gap in r²SCAN+U may be too narrow, but a U on Mo or W can also open a gap in a crystal that is really a metal.", "r²SCAN+U can choose the wrong magnetic order, or give one to a crystal that really has none.", "A U can give moments to a compound with one d electron that really has none, as it does the metal SrVO₃, and VO₂, whose ions really pair."], "caution": "The crystal's structure or ground state is in some doubt; see the notes after the results.", "values": {"filled_shells": {"Nb 4d": {"electrons_per_atom": 2.5, "centre_eV": -4.84, "lower_mark_eV": -6.4, "upper_mark_eV": -2.8}, "Mo 4d": {"electrons_per_atom": 3.4, "centre_eV": -4.49, "lower_mark_eV": -6.5, "upper_mark_eV": -0.6}, "O 2p": {"electrons_per_atom": 4.9, "centre_eV": -3.48, "lower_mark_eV": -5.9, "upper_mark_eV": -1.6}}, "shares_within_0.3_eV_of_the_valence_band_top_percent": {"Mo 4d": 50, "O 2p": 42, "Nb 4d": 4, "the rest": 4}, "shares_within_0.3_eV_of_the_conduction_band_bottom_percent": {"Mo 4d": 55, "O 2p": 23, "Nb 4d": 19, "the rest": 3}, "shares_of_the_highest_filled_state_percent": {"Mo 4d": 52, "O 2p": 43, "Nb 4d": 2, "the rest": 4}, "shares_of_the_lowest_empty_state_percent": {"Mo 4d": 53, "Nb 4d": 25, "O 2p": 21, "the rest": 2}, "other_spins_edge_below_the_valence_band_top_eV": 0.82, "other_spins_edge_above_the_conduction_band_bottom_eV": 0.45, "top_and_bottom_have_opposite_spins": false}, "structure": {"cell": {"a": 4.653, "c": 9.337}, "sites": [["Mg", "2a", 0, 0, 0], ["Nb", "2a", 0, 0, 0.3415], ["Mo", "2a", 0, 0, 0.6679], ["O", "4c", 0.1928, 0.1928, 0.4974], ["O", "4c", 0.2035, 0.2035, 0.8252], ["O", "4c", 0.2116, 0.2116, 0.1734]], "relaxed_in": "r²SCAN+U (U = 2.7 eV on Mo)", "starting_structure": "a calculated one from the Alexandria database"}, "ground_state": {"method": "r²SCAN+U", "program": "our DFT code", "energy_above_hull_meV_per_atom": 55, "magnetic_order": "ferromagnetic", "kind_of_order_is_decided_in_this_method": false}, "notes_on_the_results": {"notes": ["The remaining notes are on the crystal's structure and ground state.", "The magnetic order is undecided, since the lowest states are too close to rank with confidence.", "The gap depends on the order: in r²SCAN+U and on the same k-points, another state, with opposed spins and no net moment, has a gap that is 0.22 eV wider.", "The electrons with a U may settle in several states, and this is the lowest that a search found in this cell."]}, "run_times": {"this_property": ["Our DFT code, r²SCAN+U single point with density of states (18 atoms, 108 k-points, 864-point k-mesh for the density of states, spin-polarised): 54 s on 16 vCPUs (AMD EPYC)."]}}